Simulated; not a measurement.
{"formula": "Sr2CaZn4Ga3", "space_group": "P-4m2", "property": "orbital make-up of the electronic states", "method": {"name": "r²SCAN, with Löwdin's projections of the states", "program": "our DFT code", "known_error": "In our tests on 61 crystals, our DFT code and VASP agreed within 0.05 eV on a centre and 1 point on a share nine times in ten, but another choice of orbitals often changes a share by 10 to 60% of itself, and typically moves a centre by 0.1 eV, or by 0.3 for an early metal's d and 0.7 for a metal's p."}, "notes": ["Our DFT code projects the states on free atoms' orbitals, made orthogonal by Löwdin's method, and our own script averages over energy, so counts and shares are approximate.", "A shell's centre is the mean energy of the middle 80% of its filled states, over all its element's atoms, and its marks are the means around their 10% and 90% points. Its count includes its share of the bonds, so a formally empty shell has one too.", "In our tests against measurement (in arXiv:1505.05245 and arXiv:2007.11150), r²SCAN put the d states of Zn and Cd 1.6 to 3.2 eV too high.", "Energies are from the Fermi level, and states are counted down to −17 eV. A shell may have gaps between its marks, so its centre is a mean and needn't be a level. Weight in a distant band can pull a mark far out, and the centre too.", "Densities of states are of both spins, and are converged to about 5%, except beside narrow peaks and in dips. Those at the Fermi level are averaged over about 0.1 eV, so beside a steep edge they take in its tail.", "The rest of the states lies in shells that aren't named, such as most elements' outer s, or in no orbital, as between the atoms. Most metals' empty p shells aren't projected on, so their neighbours' counts and shares take in part of that weight.", "The empty d shells of Sr and Ca are projected on for the shares, and not for the counts.", "The d shells of Sr and Ca are wide enough to take in part of the neighbours' states, so their weight at the Fermi level can be too high."], "structure": {"cell": {"a": 4.414, "c": 11.569}, "sites": [["Sr", "2g", 0, 0.5, 0.2784], ["Ca", "1a", 0, 0, 0], ["Zn", "1c", 0.5, 0.5, 0.5], ["Zn", "1d", 0, 0, 0.5], ["Zn", "2g", 0, 0.5, 0.839], ["Ga", "1b", 0.5, 0.5, 0], ["Ga", "2g", 0, 0.5, 0.6212]], "relaxed_in": "r²SCAN", "starting_structure": "a calculated one from the Alexandria database"}, "values": {"filled_shells": {"Zn 3d": {"electrons_per_atom": 10.0, "centre_eV": -7.42, "lower_mark_eV": -7.7, "upper_mark_eV": -7.2}, "Ga 4s": {"electrons_per_atom": 1.6, "centre_eV": -6.08, "lower_mark_eV": -8.4, "upper_mark_eV": -2.3}, "Ga 4p": {"electrons_per_atom": 3.4, "centre_eV": -2.0, "lower_mark_eV": -5.3, "upper_mark_eV": -0.4}}, "states_at_the_fermi_level_per_eV_per_atom": 0.52, "mean_states_per_eV_per_atom_in_ranges_from_the_fermi_level": {"−1.5 to 0 eV": 0.5, "−0.3 to 0 eV": 0.49, "0 to 0.3 eV": 0.48, "0 to 1.5 eV": 0.41}, "shares_at_the_fermi_level_percent": {"Ga 4p": 39, "Sr 4d": 26, "Ca 3d": 12, "Ga 4s": 2, "Zn 3d": 1, "the rest": 22}, "states_at_the_fermi_level_per_eV_per_atom_of_its_element": {"Sr 4d": 0.66, "Ca 3d": 0.6, "Zn 3d": 0.011, "Ga 4s": 0.026, "Ga 4p": 0.66}}, "ground_state": {"method": "r²SCAN", "program": "our DFT code", "energy_above_hull_meV_per_atom": 100, "magnetic_order": "none"}, "notes_on_the_results": {"notes": ["Within 1.5 eV of the Fermi level the density of states, per eV and atom and averaged over about 0.1 eV, is highest (0.57) at −1.30 eV. Within 1.5 eV of the Fermi level it is lowest (0.30) at +0.85 eV."]}, "run_times": {"this_property": ["Our DFT code, r²SCAN single point with density of states, 2 runs (10 atoms, 192 k-points, 1,350-point k-mesh for the density of states): 22 to 25 s each on 16 vCPUs (AMD EPYC).", "Of these, the runs added for the analysis of the shells (methods run: r²SCAN) used 6.7 vCPU-minutes.", "Of these, the runs added for the analysis of the Fermi level (methods run: r²SCAN) used 5.9 vCPU-minutes.", "A calculation may also rest on runs that weren't added for it."]}}